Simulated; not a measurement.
{"formula": "Ba5Nb4O15", "space_group": "P-3m1", "property": "relaxed structure and ground state", "method": {"name": "RPBE", "program": "dft", "in_general": "The crystal is relaxed with density functional theory in a plane-wave PAW code, using RPBE, a GGA functional, with spin. DFT starts from a learned potential's guess (PET-MAD or PET-OMat) where that lies near the starting structure, and from the starting structure too where the guess goes far. A few collinear magnetic orders are tried wherever a moment survives, and the relaxation keeps the starting symmetry unless such an order lowers it. All this is at 0 K, for perfectly ordered crystals, without zero-point energy, spin–orbit coupling, a Hubbard U or long-range dispersion forces."}, "structure": {"cell": {"a": 5.905, "c": 12.076}, "sites": [["Ba", "1a", 0, 0, 0], ["Ba", "2d", "1/3", "2/3", 0.2062], ["Ba", "2d", "1/3", "2/3", 0.5715], ["Nb", "2c", 0, 0, 0.3155], ["Nb", "2d", "1/3", "2/3", 0.8954], ["O", "3e", 0.5, 0, 0], ["O", "6i", 0.1619, 0.8381, 0.3851], ["O", "6i", 0.1708, 0.8292, 0.8096]], "relaxed_in": "RPBE", "starting_structure": "a measured one from the Crystallography Open Database", "before_relaxation": {"space_group": "P-3m1", "cell": {"a": 5.795, "c": 11.788}, "sites": [["Ba", "1a", 0, 0, 0], ["Ba", "2d", "1/3", "2/3", 0.2086], ["Ba", "2d", "1/3", "2/3", 0.5728], ["Nb", "2c", 0, 0, 0.3187], ["Nb", "2d", "1/3", "2/3", 0.8959], ["O", "3e", 0.5, 0, 0], ["O", "6i", 0.163, 0.837, 0.3858], ["O", "6i", 0.1707, 0.8293, 0.8065]]}}, "values": {"volume_Å3_per_atom": 15.19, "density_g_per_cm3": 5.91, "formation_energy_eV_per_atom": -2.749, "band_gap_eV": 2.77, "least_direct_gap_eV": 2.77, "magnetic_order": "none"}, "measured": ["Measured at 298 K: a = 5.795 Å and c = 11.788 Å (Hojamberdiev et al., Dalton Transactions, 2016; COD 7039788). The relaxed volume is 6.4% larger. In the measured cell, the relaxed fractional coordinates put every atom within 0.04 Å of its measured place."], "notes_on_the_results": {"notes": ["Relaxed Ba₅Nb₄O₁₅: space group P-3m1, 24 atoms in the primitive cell, 15.19 Å³ per atom, 5.91 g/cm³", "Neighbours: Ba1 and Ba2 have 12 O at 2.78 to 3.02 Å [BaO₁₂ cuboctahedron]. Ba3 has 12 O (3 at 2.85, 6 at 3.00 and 3 at 3.32 Å) [BaO₁₂ anticuboctahedron]. Nb1 has 6 O (3 at 1.86 and 3 at 2.31 Å) [NbO₆ octahedron, uneven bonds, angles 82 to 101°]. Nb2 has 6 O (3 at 1.96 and 3 at 2.12 Å) [NbO₆ octahedron, angles 88 to 95°]. O1 has 2 Nb at 2.12 Å (180° apart) and 4 Ba (2 at 2.95 and 2 at 3.02 Å). O2 has 1 Nb at 1.86 Å and 4 Ba (1 at 2.78, 1 at 2.85 and 2 at 3.00 Å). O3 has 2 Nb at 1.96 and 2.31 Å (171° apart) and 4 Ba (1 at 2.89, 2 at 2.96 and 1 at 3.32 Å). The shortest Ba–Nb distance is 3.62 Å and Ba–Ba 3.82 Å.", "Formation energy: −2.749 eV per atom, from bcc Ba (space group Im-3m), bcc Nb (space group Im-3m) and O₂ molecules.", "Magnetism: no moments survive from a start with parallel spins.", "Band gap (RPBE): 2.77 eV, direct, at Γ."]}, "run_times": {"this_calculation": ["RPBE single point, 2 runs (24 atoms): 12 s (144 k-points) and 13 s (36 k-points, spin-polarised) on 4 vCPUs (AMD EPYC).", "RPBE relaxation (24 atoms, 36 k-points, 9 steps): 40 s on 4 vCPUs (AMD EPYC).", "RPBE single point with band energies (24 atoms, 36 k-points, bands at 46 k-points): 20 s on 16 vCPUs (AMD EPYC).", "RPBE single point with band energies (24 atoms, 36 k-points, bands at 9 k-points): 10 s on 4 vCPUs (AMD EPYC).", "Together these used 10 vCPU-minutes."]}}